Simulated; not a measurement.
{"formula": "NiAlCrO4", "space_group": "P4_1", "property": "orbital make-up of the electronic states", "method": {"name": "r²SCAN+U (U = 2.4 eV on Ni and 1 eV on Cr), with Löwdin's projections of the states", "program": "our DFT code", "known_error": "In our tests on eleven compounds of Cr to Ni, VASP's U, which acts on other orbitals than our DFT code's, gave the d states 1 to 9 points more of the valence edge, in one made the lowest empty state another band's, and moved the d states' centre up by up to 0.4 eV and the anion's p down by up to 0.6 in the five where those were compared, while another choice of orbitals often changes a share by 10 to 60% of itself."}, "notes": ["Our DFT code projects the states on free atoms' orbitals, made orthogonal by Löwdin's method, and our own script averages over energy, so counts and shares are approximate.", "A shell's centre is the mean energy of the middle 80% of its filled states, over all its element's atoms, and its marks are the means around their 10% and 90% points. Its count includes its share of the bonds, so a formally empty shell has one too.", "What a shell has below the lowest energy that is counted, as in the 2s bands of N, O and F, is left out, so its count can be short.", "Energies are from the valence-band top, and states are counted down to −12 eV. A shell may have gaps between its marks, so its centre is a mean and needn't be a level. Weight in a distant band can pull a mark far out, and the centre too.", "The U lowers the filled states of the shell that it acts on and raises the empty ones, so these figures depend on its size.", "The shares of the highest filled and the lowest empty state are means over any states that are degenerate with them. Those within 0.3 eV can differ, since a flatter band nearby can outweigh that state.", "The rest of the states lies in shells that aren't named, such as most elements' outer s, or in no orbital, as between the atoms. Most metals' empty p shells aren't projected on, so their neighbours' counts and shares take in part of that weight.", "The remaining notes are on the crystal's structure and ground state.", "In our tests on oxides, the gap in r²SCAN with a U missed measured ones by 0.5 eV on average, and was about as often too wide as too narrow.", "r²SCAN+U can choose the wrong magnetic order, or give one to a crystal that really has none.", "With a U, an order of the d orbitals can distort a crystal far more than it really does."], "caution": "The crystal's structure or ground state is in some doubt; see the notes after the results.", "structure": {"cell": {"a": 5.771, "c": 8.297}, "sites": [["Ni", "4a", 0.2389, 0.2565, 0], ["Al", "4a", 0.2579, 0.5101, 0.3772], ["Cr", "4a", 0.0104, 0.7411, 0.1193], ["O", "4a", 0.0277, 0.2689, 0.3805], ["O", "4a", 0.035, 0.7528, 0.3581], ["O", "4a", 0.2487, 0.4871, 0.6084], ["O", "4a", 0.2729, 0.5197, 0.1481]], "relaxed_in": "r²SCAN+U (U = 2.4 eV on Ni and 1 eV on Cr)", "starting_structure": "a calculated one from the Open Quantum Materials Database"}, "values": {"filled_shells": {"Ni 3d": {"electrons_per_atom": 8.1, "centre_eV": -3.32, "lower_mark_eV": -5.8, "upper_mark_eV": -1.2}, "Al 3p": {"electrons_per_atom": 0.6, "centre_eV": -4.84, "lower_mark_eV": -6.2, "upper_mark_eV": -2.2}, "Cr 3d": {"electrons_per_atom": 4.1, "centre_eV": -1.99, "lower_mark_eV": -5.6, "upper_mark_eV": -0.2}, "O 2p": {"electrons_per_atom": 5.1, "centre_eV": -3.65, "lower_mark_eV": -6.1, "upper_mark_eV": -1.3}}, "shares_within_0.3_eV_of_the_valence_band_top_percent": {"Cr 3d": 55, "O 2p": 30, "Ni 3d": 11, "Al 3p": 1, "the rest": 3}, "shares_within_0.3_eV_of_the_conduction_band_bottom_percent": {"Ni 3d": 78, "O 2p": 8, "Cr 3d": 7, "Al 3p": 1, "the rest": 6}, "shares_of_the_highest_filled_state_percent": {"Cr 3d": 47, "O 2p": 34, "Ni 3d": 15, "Al 3p": 1, "the rest": 3}, "shares_of_the_lowest_empty_state_percent": {"Ni 3d": 70, "Cr 3d": 15, "O 2p": 7, "Al 3p": 1, "the rest": 7}, "other_spins_edge_below_the_valence_band_top_eV": 0.71, "other_spins_edge_above_the_conduction_band_bottom_eV": 1.27, "top_and_bottom_have_opposite_spins": false}, "ground_state": {"method": "r²SCAN+U", "program": "our DFT code", "energy_above_hull_meV_per_atom": 35, "magnetic_order": "ferrimagnetic"}, "notes_on_the_results": {"notes": ["The remaining notes are on the crystal's structure and ground state.", "The crystal's relaxation began in space group P4_122 with 28 atoms in the primitive cell, and didn't keep that symmetry.", "The electrons with a U may settle in several states, and this is the lowest that a search found in this cell."]}, "run_times": {"this_property": ["Our DFT code, r²SCAN+U single point with density of states (28 atoms, 75 k-points, 700-point k-mesh for the density of states, spin-polarised): 2.2 min on 16 vCPUs (AMD EPYC)."]}}